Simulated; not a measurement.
{"formula": "Ba2SmMoO6", "space_group": "P-1", "property": "infrared spectrum", "method": {"name": "r²SCAN+U (U = 2.7 eV on Mo), from the harmonic vibrations at Γ and the Born charges, with those charges from Berry phases, and with the electronic permittivity in HSE06", "program": "our DFT code", "known_error": "In our tests of r²SCAN on 200 measured infrared and Raman lines of 41 crystals, half of the frequencies were within 1.6% and nine in ten within 7%, soft ones worst, but no intensity was compared with a measurement; none of those tests used our PAW files with 4f in the core or was on a magnet."}, "notes": ["In our tests HSE06's electronic permittivity was 5% below the measured one in MnO, and 7 to 25% below PBEsol+U's in four oxides.", "By symmetry, the optical modes are 12Ag, seen in Raman spectra alone; and 15Au, seen in infrared spectra alone.", "Only a few kinds of bond are examined in naming a mode's motion, so it may also stretch others.", "The lines are at their harmonic, transverse frequencies. Stability away from Γ wasn't calculated. Intensities are areas, averaged over directions and for a mole of the formula as it's written. A relative one has the largest as 100, and is null where symmetry forbids the line. Only the main shares of the kinetic energy are given.", "The remaining notes are on the crystal's structure and ground state.", "Sm is calculated as trivalent, with its 4f electrons held in the core, so their moment and levels are left out. Its PAW file is pslibrary's, regenerated with an added f projector that was set by agreement with VASP.", "Sm's empty 4f level may really lie below the conduction band, and narrow the gap.", "The gap in r²SCAN+U may be too narrow, but a U on Mo or W can also open a gap in a crystal that is really a metal.", "r²SCAN+U can choose the wrong magnetic order, or give one to a crystal that really has none.", "A U can give moments to a compound with one d electron that really has none, as it does the metal SrVO₃, and VO₂, whose ions really pair.", "With a U, an order of the d orbitals can distort a crystal far more than it really does."], "caution": "The crystal's structure or ground state is in some doubt; see the notes after the results.", "structure": {"cell": {"a": 5.965, "b": 5.98, "c": 6.001, "alpha": 119.13, "beta": 119.23, "gamma": 91.11}, "sites": [["Ba", "2i", 0.2486, 0.7458, 0.4959], ["Sm", "1a", 0, 0, 0], ["Mo", "1e", 0.5, 0.5, 0], ["O", "2i", 0.2303, 0.698, 0.0009], ["O", "2i", 0.2744, 0.278, 0.5314], ["O", "2i", 0.3008, 0.2298, 0.9818]], "relaxed_in": "r²SCAN+U (U = 2.7 eV on Mo)", "starting_structure": "a calculated one from the Materials Project"}, "values": {"infrared_active_lines": 15, "strongest_line_cm-1": 530, "its_intensity_km_per_mol": 2346, "total_intensity_km_per_mol": 13180, "highest_polar_longitudinal_frequency_cm-1": 740, "lines": [{"frequency_cm-1": 31, "symmetry": "Ag", "relative_intensity": null, "raman_active": true, "kinetic_energy": "O 92%", "motion": "turns MoO₆ groups"}, {"frequency_cm-1": 65, "symmetry": "Ag", "relative_intensity": null, "raman_active": true, "kinetic_energy": "O 85%", "motion": "turns MoO₆ groups"}, {"frequency_cm-1": 96, "symmetry": "Au", "relative_intensity": 25, "raman_active": false, "kinetic_energy": "Ba 51%, O 30%"}, {"frequency_cm-1": 99, "symmetry": "Ag", "relative_intensity": null, "raman_active": true, "kinetic_energy": "Ba 95%"}, {"frequency_cm-1": 102, "symmetry": "Ag", "relative_intensity": null, "raman_active": true, "kinetic_energy": "Ba 84%, O 16%"}, {"frequency_cm-1": 105, "symmetry": "Au", "relative_intensity": 18, "raman_active": false, "kinetic_energy": "Ba 53%, O 25%"}, {"frequency_cm-1": 106, "symmetry": "Ag", "relative_intensity": null, "raman_active": true, "kinetic_energy": "Ba 94%"}, {"frequency_cm-1": 120, "symmetry": "Au", "relative_intensity": 11, "raman_active": false, "kinetic_energy": "Ba 54%, Sm 18%, O 17%"}, {"frequency_cm-1": 153, "symmetry": "Au", "relative_intensity": 37, "raman_active": false, "kinetic_energy": "O 48%, Sm 46%"}, {"frequency_cm-1": 154, "symmetry": "Ag", "relative_intensity": null, "raman_active": true, "kinetic_energy": "O 98%", "motion": "turns MoO₆ groups"}, {"frequency_cm-1": 161, "symmetry": "Au", "relative_intensity": 52, "raman_active": false, "kinetic_energy": "O 51%, Sm 45%"}, {"frequency_cm-1": 176, "symmetry": "Au", "relative_intensity": 53, "raman_active": false, "kinetic_energy": "O 58%, Sm 39%"}, {"frequency_cm-1": 195, "symmetry": "Au", "relative_intensity": 4, "raman_active": false, "kinetic_energy": "O 95%", "motion": "bends MoO₆ groups"}, {"frequency_cm-1": 217, "symmetry": "Au", "relative_intensity": 5, "raman_active": false, "kinetic_energy": "O 60%, Sm 26%"}, {"frequency_cm-1": 232, "symmetry": "Au", "relative_intensity": 2, "raman_active": false, "kinetic_energy": "O 67%, Mo 18%", "motion": "bends MoO₆ groups"}, {"frequency_cm-1": 309, "symmetry": "Au", "relative_intensity": 27, "raman_active": false, "kinetic_energy": "Mo 62%, O 27%", "motion": "bends MoO₆ groups"}, {"frequency_cm-1": 314, "symmetry": "Ag", "relative_intensity": null, "raman_active": true, "kinetic_energy": "O 99%", "motion": "bends MoO₆ groups"}, {"frequency_cm-1": 320, "symmetry": "Au", "relative_intensity": 40, "raman_active": false, "kinetic_energy": "Mo 56%, O 41%", "motion": "bends MoO₆ groups"}, {"frequency_cm-1": 321, "symmetry": "Ag", "relative_intensity": null, "raman_active": true, "kinetic_energy": "O 99%", "motion": "bends MoO₆ groups"}, {"frequency_cm-1": 325, "symmetry": "Au", "relative_intensity": 41, "raman_active": false, "kinetic_energy": "Mo 51%, O 47%", "motion": "bends MoO₆ groups"}, {"frequency_cm-1": 345, "symmetry": "Ag", "relative_intensity": null, "raman_active": true, "kinetic_energy": "O 99%", "motion": "bends MoO₆ groups"}, {"frequency_cm-1": 481, "symmetry": "Au", "relative_intensity": 75, "raman_active": false, "kinetic_energy": "O 97%", "motion": "stretches Mo–O antisymmetrically"}, {"frequency_cm-1": 488, "symmetry": "Au", "relative_intensity": 72, "raman_active": false, "kinetic_energy": "O 98%", "motion": "stretches Mo–O antisymmetrically"}, {"frequency_cm-1": 530, "symmetry": "Au", "relative_intensity": 100, "raman_active": false, "kinetic_energy": "O 93%", "motion": "stretches Mo–O antisymmetrically"}, {"frequency_cm-1": 539, "symmetry": "Ag", "relative_intensity": null, "raman_active": true, "kinetic_energy": "O 100%", "motion": "stretches Mo–O antisymmetrically"}, {"frequency_cm-1": 562, "symmetry": "Ag", "relative_intensity": null, "raman_active": true, "kinetic_energy": "O 100%", "motion": "stretches Mo–O antisymmetrically"}, {"frequency_cm-1": 788, "symmetry": "Ag", "relative_intensity": null, "raman_active": true, "kinetic_energy": "O 100%", "motion": "stretches Mo–O symmetrically"}]}, "ground_state": {"method": "r²SCAN+U", "program": "our DFT code", "energy_above_hull_meV_per_atom": 0, "magnetic_order_without_4f_moments": "antiferromagnetic"}, "notes_on_the_results": {"notes": ["The Born charges, as means over directions and each element's atoms, are 2.72 for Ba, 5.05 for Sm, 6.62 for Mo and −2.85 for O. A line's dipole needn't follow from the mean Born charges, since their principal values run from −5.05 to −1.77 for O.", "The remaining notes are on the crystal's structure and ground state.", "The crystal's relaxation began in space group I4/m with 10 atoms in the primitive cell, and didn't keep that symmetry."]}, "run_times": {"this_property": ["Our DFT code, r²SCAN+U finite-difference Γ-point phonons with their ground state (20 atoms, 75 k-points, spin-polarised): 91 min on 16 vCPUs (Intel Xeon).", "Our DFT code, r²SCAN+U single point with Berry-phase polarisation, 31 runs (20 atoms, 180 k-points, spin-polarised): 38 s to 2.7 min each on 16 vCPUs (Intel Xeon), summing to 58 min.", "Our DFT code, HSE06 single point (20 atoms, 32 k-points, spin-polarised): 11 min on 16 vCPUs (Intel Xeon).", "Our DFT code, HSE06 DFPT permittivity and Born charges with their ground state (20 atoms, 32 k-points, spin-polarised): 44 min on 32 vCPUs (Intel Xeon).", "Together these used 66 vCPU-hours."]}}